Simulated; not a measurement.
{"step": "P2* → 2 P*", "face": "Al₃Ti(110)", "about": "Part of a survey of atoms and small clusters of C, B, Si and P, some with N or O, which a precursor or co-reactant might leave in the thermal atomic layer deposition of Al3Ti on itself. The slab was cut from the crystal at rev-vdW-DF2's lattice (a = 3.833, c = 8.610 Å), and is 8.1 Å thick, with its lowest 57% of atoms held and Al outermost. In rev-vdW-DF2 it had the lowest surface energy of 23 endings of 9 low-index faces that aren't polar, each in its smallest cell, at chemical potentials midway between those of the film's equilibria with its two neighbouring solids. In rev-vdW-DF2's tests of this slab with Cl, CO and an adatom, a finer k-mesh than the energies' moved an energy of adsorption by up to 0.03 eV (1.9%), a wider cell (where the site was the same) by 0.007 eV (0.5%), and more held layers by 0.07 eV (4.5%), where the percentages are of those energies' mean size.", "method": "Plane-wave PAW DFT in our DFT code. rev-vdW-DF2 made the structures and vibrations, from starts that learned potentials proposed, and r²SCAN+rVV10, optB88-vdW and RPBE are single points on those structures. optB88-vdW is close kin to rev-vdW-DF2, so their agreement shows little, and RPBE has no dispersion, so it binds large fragments too weakly. A star marks what is adsorbed. Each fragment is alone in its cell on a clean face, where a film that grows is crowded and rough. Energies are electronic, with no zero-point energy unless they say so. The slab is Al66Ti18, with its lowest 48 atoms held, in a cell of 1.40 nm² by 22.5 Å, with a dipole correction. Its k-mesh is 2×2 shifted for structures and 3×3 shifted for energies, which are extrapolated from a Gaussian smearing of 0.2 eV. Each energy had a search for lower electronic states. rev-vdW-DF2's also tested for a magnet, and the other methods have spin only where it found one. Wavenumbers are with the slab held still, so by the reduced mass the stretch of a bond to one of its atoms is too low, by up to about half where that atom is much the lighter. Reactants and products are each at their lowest found, and apart, from runs that aren't among those timed here. Atoms count as bonded within 1.22 times the sum of their covalent radii plus 0.1 Å, and hollows of different stacking aren't told apart.", "search": "The learned potential PET-MAD began 18 scans and 40 guesses with the bonds half made, and refined the lowest, which it also tried at 24 other places. Another learned potential climbed from 32 copies of the lowest tops. DFT tried 2 of the lowest paths, and a lower one may exist. Moves between sites and conformers are taken to be faster than the step. One calculator jumped between all these structures, which is the likely cause of any warning on its trajectory's energy.", "known_errors": ["Against 15 barriers of small molecules on Ru, Rh, Ir and NiAl, derived from measurements (three are those of functionals that match molecular beams, one of them RPBE), the mean absolute error was 0.41 eV (46% of the mean size) in rev-vdW-DF2, 0.50 (55%) in r²SCAN+rVV10, 0.35 (39%) in optB88-vdW and 0.16 (18%) in RPBE. On average rev-vdW-DF2 put the 7 from the gas 0.56 eV (77%) too low, the 5 splittings on the surface 0.29 eV (31%) too low and the 3 recombinations 0.28 eV (22%) too high. In rev-vdW-DF2, 29 differences between them of over 0.2 eV (0.87 on average) were 58% off, and 86% had the right sign. So rev-vdW-DF2 missed our pass mark (0.2 eV and 25%, with differences under 50% off and 85% right in sign). RPBE met it. Trends between faces are barely tested. No measured case had a halogen, a precursor or a large ligand, or was on Mo or a silicide.", "No measured case had B, Si, P, a bare cluster or a C–C scission, and the error in an energy of formation grows with each atom.", "A random 162 steps were searched again on PET-MAD alone, about three times as hard and from another seed. In rev-vdW-DF2 its top was over 0.1 eV lower (about 14% of a typical barrier) in 24, and that much higher in 11. Only 10 of the lower ones were converged saddles that lead to the products, and those were at most 0.5 eV lower.", "As a test of the program alone, VASP made r²SCAN+rVV10 single points on the same structures for 1099 steps of smaller fragments without spin. Its barriers differed from our DFT code's by a mean 0.004 eV (0.6% of their mean size), and by at most 0.03."], "outcome": "The top is a saddle that was converged on DFT's forces, with a negative curvature along its mode. DFT relaxations from its two sides gave the structures before and after it. Those could stop at 0.05 eV/Å, so either may be a shelf and no true minimum.", "top_above_the_reactants_eV": {"rev-vdW-DF2": 0.39, "r²SCAN+rVV10": 0.45, "optB88-vdW": 0.38, "RPBE": 0.48, "range": "0.10 eV, 24% of their mean size (0.07 eV without RPBE)"}, "reaction_energy_eV": {"rev-vdW-DF2": 0.19, "r²SCAN+rVV10": 0.23, "optB88-vdW": 0.04, "RPBE": 0.2, "range": "0.19 eV, 115% of their mean size (0.19 eV without RPBE)", "signs": "agree"}, "rates": {"about": "By transition-state theory, at kT/h over the highest in free energy of the top and the two sides, with no tunnelling, diffusion or count of equivalent paths. Where two fragments meet, a constant is per site, and is to be multiplied by both coverages. The adsorbate's atoms vibrate harmonically on a rigid slab, with imaginary modes and those under 50 cm⁻¹ raised to that, which understates the entropy of what is loosely bound.", "°C": [200, 300, 400], "forward": {"rev-vdW-DF2_zero_point_change_to_the_top_eV": -0.02, "rev-vdW-DF2_prefactor_over_the_top_at_300_°C_per_s": "6.1e+12", "log10_rate_constant_per_s": {"rev-vdW-DF2": [8.8, 9.5, 10.0], "r²SCAN+rVV10": [8.2, 9.0, 9.6], "optB88-vdW": [9.0, 9.7, 10.2], "RPBE": [7.9, 8.8, 9.4], "range": [1.1, 0.9, 0.8], "range_without_RPBE": [0.8, 0.7, 0.6]}}, "backward": {"rev-vdW-DF2_zero_point_change_to_the_top_eV": -0.02, "rev-vdW-DF2_prefactor_over_the_top_at_300_°C_per_s": "8.7e+12", "log10_rate_constant_per_s": {"rev-vdW-DF2": [11.0, 11.4, 11.6], "r²SCAN+rVV10": [10.8, 11.2, 11.5], "optB88-vdW": [9.5, 10.2, 10.6], "RPBE": [10.2, 10.7, 11.1], "range": [1.5, 1.2, 1.0], "range_without_RPBE": [1.5, 1.2, 1.0]}}}, "in_rev-vdW-DF2": {"apart": {"P2*": "P to 3 Al and 1 Ti (×2)", "P*": "P to 2 Al and 1 Ti"}, "along_the_path": {"before": {"eV_against_the_top_on_the_structures_mesh": -0.38, "parting_P1–P2_Å": 2.22, "bonded": "P to 3 Al and 1 Ti (×2)"}, "top": {"eV_against_the_top_on_the_structures_mesh": 0.0, "parting_P1–P2_Å": 2.91, "bonded": "P to 3 Al and 1 Ti (×2)"}, "after": {"eV_against_the_top_on_the_structures_mesh": -0.08, "parting_P1–P2_Å": 3.58, "bonded": "P to 3 Al and 1 Ti (×2)"}}, "at_the_top": {"bonds_to_the_slab_Å": {"P1–Al(s)": [2.44, 2.45, 2.47], "P1–Ti(s)": [2.55], "P2–Al(s)": [2.44, 2.45, 2.47], "P2–Ti(s)": [2.55]}, "bader_charge_e": -3.17, "bader_charges_e": {"P1": -1.59, "P2": -1.59}, "work_function_eV": {"clean": 4.3, "with_it": 4.42}, "d_band_centre_of_the_bonded_atoms_when_clean_eV": 1.23, "largest_move_of_a_slab_atom_Å": 0.19, "wavenumbers_cm-1": "101i 99 236 246 248 252", "structure_Å": "P1 0.00 0.00 0.81; P2 -2.91 0.00 0.81; Ti(s) -1.45 0.00 -1.29; Al(s) 1.33 0.00 -1.28; Al(s) -0.08 2.33 0.07; Al(s) -0.08 -2.33 0.07; Al(s) -4.23 0.00 -1.28; Al(s) -2.83 -2.33 0.07; Al(s) -2.83 2.33 0.07"}}, "run_times": ["a search for a fragment's poses with the learned potential PET-MAD (86 atoms): 109 s on 16 vCPUs (AMD EPYC).", "a search for a step's saddles with the learned potential PET-MAD (86 atoms): 363 s on 16 vCPUs (AMD EPYC).", "rev-vdW-DF2 search for a saddle and its ends in our DFT code, with the learned potential PET-MAD choosing the steps (86 atoms): 299 s on 16 vCPUs (AMD EPYC).", "rev-vdW-DF2 relaxation of a slab in our DFT code (84 atoms): 22 s on 16 vCPUs (AMD EPYC).", "rev-vdW-DF2 single point on a slab in our DFT code, with a search for lower electronic states, 3 runs (84 to 86 atoms): 23 to 714 s each on 16 vCPUs (AMD EPYC, Intel Xeon).", "r²SCAN+rVV10 single point on a slab in our DFT code, with a search for lower electronic states, 2 runs (84 to 86 atoms): 110 to 151 s each on 16 vCPUs (AMD EPYC, Intel Xeon).", "optB88-vdW single point on a slab in our DFT code, with a search for lower electronic states, 2 runs (84 to 86 atoms): 43 to 46 s each on 16 vCPUs (AMD EPYC, Intel Xeon).", "RPBE single point on a slab in our DFT code, with a search for lower electronic states, 2 runs (84 to 86 atoms): 31 to 72 s each on 16 vCPUs (AMD EPYC, Intel Xeon).", "searches for saddles and their ends with a learned potential, and not DFT (86 atoms): 8 s on one shared H100.", "rev-vdW-DF2 force constants of an adsorbate by finite differences in our DFT code (86 atoms): 115 s on 16 vCPUs (AMD EPYC)."]}